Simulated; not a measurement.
{"formula": "La16Al13", "space_group": "P-62m", "property": "magnetic ground state among collinear orders", "method": {"name": "r²SCAN", "program": "dft", "known_error": "On metals with no moment on V to Ni or in an f shell in our tests, it told rightly whether a magnet has a net moment or is an antiferromagnet in 4 of 7, gave moments to 7 of 18 that have no magnetic order, and made weak magnets' moments several times too large. Its competing phases and elements may have used one too. Put on one zero, their energies agreed within 0.13 meV per atom in nine of ten, but about one magnetic run in fifty ended in another state."}, "notes": ["The moments are spins alone, and a site's is that within a sphere whose radius is about 0.4 of its atom's shortest bond.", "A label such as La1 counts that element's sites, in the structure's order.", "The polarisation is averaged over about 0.1 eV."], "caution": "Some of these results are doubtful; see the notes after them.", "values": {"magnetic_order": "ferrimagnetic", "kind_of_order_is_decided_in_this_method": false, "net_moment_μB_per_formula_unit": 0.43, "magnetisation_T": 0.006, "site_moments_μB": {"La1": 0.12, "La2": -0.09, "La3": -0.05, "La4": 0.07}, "spin_polarisation_at_fermi_level_percent": 4, "list_of_orders": [{"order": "weak moments", "energy_meV_per_magnetic_atom": 0}, {"order": "no moments", "energy_meV_per_magnetic_atom": 2.9}]}, "structure": {"cell": {"a": 9.184, "c": 11.231}, "sites": [["La", "3f", 0.263, 0, 0], ["La", "3g", 0.7712, 0, 0.5], ["La", "4h", "1/3", "2/3", 0.3364], ["La", "6i", 0.6116, 0, 0.1643], ["Al", "2c", "1/3", "2/3", 0], ["Al", "2e", 0, 0, 0.2371], ["Al", "3g", 0.4206, 0, 0.5], ["Al", "6i", 0.2849, 0, 0.2907]], "relaxed_in": "r²SCAN", "starting_structure": "a measured one from the Crystallography Open Database"}, "ground_state": {"method": "r²SCAN", "program": "dft", "energy_above_hull_meV_per_atom": 5}, "notes_on_the_results": {"notes": ["By their coarse meshes of k-points, the list's energies can be several meV off.", "The magnetic order is undecided, since the lowest states are too close to rank with confidence. One of them has no moments, and the values are for another. Spins are parallel out to 3.70 Å, and opposed in all of the La2–La4 pairs at 4.05 Å and in none of the La1–La1 pairs at 4.18 Å. DFT often gives a metal weak moments that the real one lacks, so this one's may not be real.", "No state is clearly lower than this one, of those found from seven collinear starts. The list's distances and energies, per magnetic atom, are from rougher runs with fewer k-points, on the structure relaxed from parallel spins. With the full k-points, and relaxed only where that promised a gain, the best other state whose large spins aren't parallel lies 1.8 meV per magnetic atom higher. One rougher run, whose opposed spins are slight within the atomic spheres, ended 0.2 meV per magnetic atom above parallel spins, and isn't counted among the other states. The atoms that count as magnetic here are 3/4 of the La."]}}